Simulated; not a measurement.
{"formula": "VSbSe3", "space_group": "Pnma", "property": "orbital make-up of the electronic states", "method": {"name": "r²SCAN+rVV10, with Löwdin's projections of the states", "program": "our DFT code", "known_error": "In our tests on 61 crystals, our DFT code and VASP agreed within 0.05 eV on a centre and 1 point on a share nine times in ten, but another choice of orbitals often changes a share by 10 to 60% of itself, and typically moves a centre by 0.1 eV, or by 0.3 for an early metal's d and 0.7 for a metal's p."}, "notes": ["Our DFT code projects the states on free atoms' orbitals, made orthogonal by Löwdin's method, and our own script averages over energy, so counts and shares are approximate.", "A shell's centre is the mean energy of the middle 80% of its filled states, over all its element's atoms, and its marks are the means around their 10% and 90% points. Its count includes its share of the bonds, so a formally empty shell has one too.", "Energies are from the valence-band top, and states are counted down to −17 eV. A shell may have gaps between its marks, so its centre is a mean and needn't be a level. Weight in a distant band can pull a mark far out, and the centre too.", "The shares of the highest filled and the lowest empty state are means over any states that are degenerate with them. Those within 0.3 eV can differ, since a flatter band nearby can outweigh that state.", "The rest of the states lies in shells that aren't named, such as most elements' outer s, or in no orbital, as between the atoms. Most metals' empty p shells aren't projected on, so their neighbours' counts and shares take in part of that weight.", "These states are calculated without spin–orbit coupling, which would split Sb 5p and Se 4p.", "The remaining notes are on the crystal's structure and ground state.", "Without a U, the gap in r²SCAN+rVV10 of a compound with moments on an open d shell can be several times too narrow.", "r²SCAN+rVV10 can choose the wrong magnetic order, or give one to a crystal that really has none."], "values": {"filled_shells": {"V 3d": {"electrons_per_atom": 3.7, "centre_eV": -1.7, "lower_mark_eV": -4.6, "upper_mark_eV": -0.4}, "Sb 5s": {"electrons_per_atom": 1.9, "centre_eV": -8.93, "lower_mark_eV": -13.6, "upper_mark_eV": -2.6}, "Sb 5p": {"electrons_per_atom": 2.5, "centre_eV": null, "lower_mark_eV": null, "upper_mark_eV": -1.7}, "Se 4p": {"electrons_per_atom": 4.5, "centre_eV": -3.13, "lower_mark_eV": -5.6, "upper_mark_eV": -1.3}}, "shares_within_0.3_eV_of_the_valence_band_top_percent": {"V 3d": 72, "Se 4p": 21, "Sb 5p": 3, "Sb 5s": 1, "the rest": 3}, "shares_within_0.3_eV_of_the_conduction_band_bottom_percent": {"V 3d": 68, "Se 4p": 24, "Sb 5p": 4, "the rest": 3}, "shares_of_the_highest_filled_state_percent": {"V 3d": 46, "Se 4p": 41, "Sb 5p": 6, "Sb 5s": 5, "the rest": 2}, "shares_of_the_lowest_empty_state_percent": {"V 3d": 66, "Se 4p": 22, "Sb 5p": 6, "Sb 5s": 1, "the rest": 6}, "other_spins_edge_below_the_valence_band_top_eV": 0.39, "other_spins_edge_above_the_conduction_band_bottom_eV": 0.34, "top_and_bottom_have_opposite_spins": false}, "structure": {"cell": {"a": 8.82, "b": 3.808, "c": 14.152}, "sites": [["V", "4c", 0.1309, 0.25, 0.0388], ["Sb", "4c", 0.0265, 0.25, 0.6478], ["Se", "4c", 0.0163, 0.25, 0.8838], ["Se", "4c", 0.1773, 0.25, 0.4875], ["Se", "4c", 0.281, 0.25, 0.201]], "relaxed_in": "r²SCAN+rVV10", "starting_structure": "a calculated one from the Alexandria database"}, "ground_state": {"method": "r²SCAN+rVV10", "program": "our DFT code", "energy_above_hull_meV_per_atom": 0, "magnetic_order": "ferromagnetic"}, "notes_on_the_results": {"notes": ["Part of Sb 5p lies far down, among the s bands, which pull its lower mark down to −11.4 eV, and can pull its centre too, which comes out at −4.42 eV, so neither is given as a value."]}, "run_times": {"this_property": ["Our DFT code, r²SCAN+rVV10 single point with density of states (20 atoms, 96 k-points, 420-point k-mesh for the density of states, spin-polarised): 2.5 min on 16 vCPUs (AMD EPYC)."]}}